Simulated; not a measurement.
{"formula": "TiAsTe", "space_group": "Immm", "property": "electron–phonon coupling and superconductivity", "method": {"name": "Harmonic phonons and their coupling to the electrons by linear response in r²SCAN, without spin–orbit coupling, and then the isotropic Eliashberg equations, with an assumed μ* of 0.13, the conventional value (arXiv:cond-mat/9604124), which we take at the phonons' root mean square energy", "program": "dft", "known_error": "In our tests on 39 superconductors it gave 0.3 to 5.5 times the measured transition temperature, and typically 1.3 times, on 20 its λ was typically 1.5 times the value inferred from experiment, and a few metals that hardly superconduct, or don't, got transitions of up to 12 K."}, "notes": ["The mesh of phonons stands for a supercell 13 Å wide. The electrons' smearing of 0.4 eV, with which the phonons were calculated, can hide a weak charge-density wave. For the sums over the Fermi surface, the phonons and their coupling were interpolated onto a much denser mesh.", "A transition temperature of zero means that none was found down to 0.1 K."], "caution": "Some of these results are doubtful; see the notes after them.", "structure": {"cell": {"a": 3.597, "b": 5.266, "c": 12.853}, "sites": [["Ti", "4i", 0, 0, 0.3823], ["As", "4g", 0, 0.2469, 0], ["Te", "4j", 0.5, 0, 0.2107]], "relaxed_in": "r²SCAN", "starting_structure": "a measured one from the Crystallography Open Database"}, "values": {"electron_phonon_coupling_lambda": 0.11, "lambda_by_the_element_that_moves": {"Ti": 0.05, "As": 0.03, "Te": 0.03}, "three_lowest_branches_share_of_lambda_percent": 22, "most_strongly_coupled_share_of_the_zone_that_gives_half_of_lambda_percent": 13, "superconducting_temperature_K": 0.0, "superconducting_temperature_at_other_mu_star_K": {"0.10": 0, "0.16": 0}, "superconducting_temperature_anisotropic_K": 0.0, "sommerfeld_coefficient_with_phonon_enhancement_mJ_per_K2_per_mol_of_formula_units": 0.81, "states_of_both_spins_at_fermi_level_per_eV_per_atom": 0.1, "plasma_energy_eV": 1.6, "root_mean_square_fermi_speed_1e6_m_per_s": 0.43, "coupling_weighted_logarithmic_mean_phonon_energy_meV": 18, "coupling_weighted_root_mean_square_phonon_energy_meV": 23, "lambda_times_mean_square_phonon_energy_meV2": 58, "phonon_energy_below_which_half_of_lambda_lies_meV": 20, "highest_phonon_energy_meV": 37}, "ground_state": {"method": "r²SCAN", "program": "dft", "energy_above_hull_meV_per_atom": 14, "magnetic_order": "none"}, "notes_on_the_results": {"notes": ["The density of states is averaged over much less than 0.1 eV, and a mean over that range differs from it.", "With an eighth of the points on the mesh for the Fermi surface, λ comes out 1% higher. The full mesh's density of states is within 3% of the converged one. The phonons' own mesh wasn't refined. The phonons were calculated directly at none of the wavevectors that would double the primitive cell, so an instability there could be missed."]}, "run_times": {"this_property": ["r²SCAN single point, 2 runs (6 atoms): 5 s (80 k-points) and 11 s (768 k-points) on 4 vCPUs.", "r²SCAN relaxation (6 atoms, 432 k-points, 5 steps): 19 s on 4 vCPUs (Intel Xeon 6975P-C).", "r²SCAN DFPT electron–phonon coupling with its ground state, Boltzmann resistivity and Eliashberg equations (6 atoms, 405 k-points, 15-point q-mesh, 7,680-point fine k- and q-mesh): 51 min on 60 vCPUs (Intel Xeon).", "Together these used 51 vCPU-hours."]}}